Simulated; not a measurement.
{"formula": "Na2PbCeSe4", "space_group": "P2/m", "property": "Bader charges", "method": {"name": "r²SCAN+rVV10, with Bader's analysis of the density", "program": "our DFT code", "known_error": "In our tests on over 100 crystals, our DFT code's and VASP's mean charges of an element differed by 0.01 e in the median, and by about 0.3 e at most, in perchlorates, where our DFT code's match a calculation with all the electrons."}, "notes": ["A Bader charge is not an oxidation state: in a salt it's usually smaller, and in an alloy it also counts how the atoms share the space.", "Our own script averages the atoms' charges, and gives any maximum of the density on a bond between two like atoms of a non-metal or metalloid to those atoms.", "The values leave out spin–orbit coupling.", "The remaining notes are on the crystal's structure and ground state.", "r²SCAN leaves the 4f electron of trivalent Ce at the Fermi level, which can make an insulator a metal. A partly filled 4f shell has several states in r²SCAN, and a calculation can end in one that is up to 0.1 eV per atom above the lowest.", "The ground state's two gaps alone don't show whether spin–orbit coupling has inverted the bands.", "Without spin–orbit coupling, the gap in r²SCAN+rVV10 of a compound of Pb, Bi or Po can be far wider than the real one, as it is in PbTe and Bi₂Te₃.", "With spin–orbit coupling a gap in r²SCAN+rVV10 is usually too narrow, unless the bands are inverted, so it needn't be nearer the real one than the gap without."], "caution": "The crystal's structure or ground state is in some doubt; see the notes after the results.", "structure": {"cell": {"a": 7.214, "b": 4.254, "c": 7.428, "beta": 109.41}, "sites": [["Na", "1a", 0, 0, 0], ["Na", "1f", 0, 0.5, 0.5], ["Pb", "1e", 0.5, 0.5, 0], ["Ce", "1g", 0.5, 0, 0.5], ["Se", "2m", 0.2601, 0, 0.7327], ["Se", "2n", 0.2643, 0.5, 0.2684]], "relaxed_in": "r²SCAN+rVV10", "starting_structure": "a calculated one from the Alexandria database"}, "values": {"mean_charges_e": {"Na": 0.86, "Pb": 0.95, "Ce": 1.85, "Se": -1.13}, "mean_basin_volumes_Å3": {"Na": 9.9, "Pb": 24.9, "Ce": 19.8, "Se": 37.6}}, "ground_state": {"method": "r²SCAN+rVV10", "program": "our DFT code", "energy_above_hull_meV_per_atom": 13, "magnetic_order": "none"}, "notes_on_the_results": {"notes": ["The remaining notes are on the crystal's structure and ground state.", "Its Ce comes out tetravalent, with no moment, which is doubtful in a compound without N, O, F or Cl: in our tests Ce was trivalent in all 30 such compounds that had a gap and a measured structure, though most of their formulas ask for that. So the real crystal, if it exists, may have moments on Ce, and then a narrower gap or none, whatever the method's usual error."]}, "run_times": {"this_property": ["Our DFT code, r²SCAN+rVV10 single point with Bader charges (8 atoms, 200 k-points): 38 s on 4 vCPUs (AMD EPYC)."]}}